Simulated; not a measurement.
{"formula": "TiRu3O8", "space_group": "Immm", "property": "lattice thermal conductivity", "of": {"temperature_K": 300}, "method": {"name": "the phonons' Boltzmann equation with three-phonon, four-phonon and isotope scattering but none by electrons or spins, and wave-like tunnelling between branches, on forces from r²SCAN", "program": "The DFT code, phono3py 4.13 and FourPhonon 1.3, with our own scripts for the force constants", "known_error": "In our test on six metals, against the lattice's part in published calculations that have the electrons' scattering, three came within 15% and three were about 2 to 4 times too high, and four carbides and nitrides that we checked for their high values were 4 to 9 times too high."}, "notes": ["The conductivity is the ordered model's. Scattering by disorder is left out, so the disordered alloy's may be several times lower, above all where it mixes unlike masses.", "The conductivity is a mean over directions, for the perfect lattice as it is at 0 K, whether or not that survives to this temperature.", "The force constants were fitted to the forces in 58 randomly displaced supercells, without the long-range forces of Born charges, which need a gap.", "The forces are those of the antiferromagnetic state that was calculated, at 0 K. Heat that the spins carry is left out, and so is their scattering of phonons. That scattering would lower the lattice's part, above all where the spins are disordered.", "In r²SCAN the crystal has no gap, or one of under 0.1 eV. Heat that electrons carry, which is most of a good metal's, is left out, and so is their scattering of phonons. In our test, InAs, InSb and black phosphorus, whose calculated gaps are under 0.1 eV, came within 13% of their measured conductivities. Cu, TiC and θ-TaN came within 15% of the lattice's part in published calculations that have that scattering, but W was 4 times as high. Al was about 2 to 3.5 times as high as published even without it. TiN, HfN, TaC and NbC, which were checked for their high values, were 4 to 9 times as high as published lattice parts.", "The strongest bonds set the cubic forces' share, which says little of a loosely held atom.", "The carriers' medians are weighted by the heat that each mode carries, and that of the free path needn't be the product of the other two. These medians follow whichever modes still carry the heat, so more scattering can raise them.", "Branches are counted from the lowest at each wavevector.", "The phonons' mesh has 686 wavevectors, and a listed mode's share of the heat is that of all its equivalent wavevectors together. The modes nearest Γ also stand for the longer waves that the mesh misses, so their shares, and those of the lowest frequencies, depend on the mesh.", "Tunnelling between branches is in the conductivity, and is left out of the shares of the heat and of the medians. Tunnelling isn't calculated again for any figure in grains, with one isotope or without four-phonon scattering.", "The grains' walls are taken to scatter every phonon.", "The heat capacity and the diffusivity too are the vibrations' alone.", "The supercells' electrons are smeared by 0.2 eV, which weakens any anomaly that comes from the Fermi surface.", "Wavevectors q are in the reciprocal axes of the conventional cell.", "The remaining notes are on the crystal's structure and ground state.", "Without a U, r²SCAN can turn an insulating oxide or halide with moments into a metal.", "r²SCAN can give a metal moments that are too large, or that the real one lacks, and can choose the wrong order."], "caution": "The crystal's structure or ground state is in some doubt; see the notes after the results.", "values": {"conductivity_W_per_m_K": 18, "conductivity_by_axis_W_per_m_K": {"a": 20, "b": 15, "c": 18}, "isotopically_pure_conductivity_W_per_m_K": 18, "conductivity_in_100_nm_grains_W_per_m_K": 10, "lattice_thermal_diffusivity_mm2_per_s": 6.2, "isochoric_heat_capacity_MJ_per_m3_K": 2.9, "heat_carriers": {"median_free_path_nm": 60, "median_speed_km_per_s": 3.9, "median_lifetime_ps": 13, "percent_of_heat_capacity_that_carries_half_the_heat": 1.0}, "frequency_below_which_heat_is_carried_cm-1": {"50%": 89, "90%": 217}, "percent_of_heat_by_frequency_cm-1": {"0 to 50": 22, "50 to 100": 37, "100 to 150": 18, "150 to 200": 10, "200 to 250": 7, "250 to 300": 3, "over 300": 4}, "percent_of_heat_by_branch": {"1": 32, "2": 24, "3": 21, "4": 2, "5": 4, "6": 3, "7 to 36": 14}, "modes_that_carry_the_most_heat": [{"branch": 3, "at": "q = (1/7, 0, 0)", "equivalent_wavevectors": 2, "frequency_cm-1": 62, "speed_km_per_s": 7.6, "lifetime_ps": 59, "percent_of_heat": 3.7}, {"branch": 2, "at": "q = (0, 1/7, 0)", "equivalent_wavevectors": 2, "frequency_cm-1": 31, "speed_km_per_s": 4.2, "lifetime_ps": 170, "percent_of_heat": 2.8}, {"branch": 2, "at": "q = (1/7, 0, 0)", "equivalent_wavevectors": 2, "frequency_cm-1": 36, "speed_km_per_s": 4.4, "lifetime_ps": 120, "percent_of_heat": 2.6}, {"branch": 1, "at": "q = (1/7, 0, 1/7)", "equivalent_wavevectors": 4, "frequency_cm-1": 40, "speed_km_per_s": 4.0, "lifetime_ps": 85, "percent_of_heat": 2.5}, {"branch": 3, "at": "q = (1/7, 1/7, 1/7)", "equivalent_wavevectors": 8, "frequency_cm-1": 100, "speed_km_per_s": 7.3, "lifetime_ps": 13, "percent_of_heat": 2.1}, {"branch": 1, "at": "q = (0, 1/7, 1/7)", "equivalent_wavevectors": 4, "frequency_cm-1": 44, "speed_km_per_s": 4.2, "lifetime_ps": 72, "percent_of_heat": 2.1}, {"branch": 3, "at": "q = (0, 0, 1/7)", "equivalent_wavevectors": 2, "frequency_cm-1": 67, "speed_km_per_s": 8.9, "lifetime_ps": 27, "percent_of_heat": 2.0}, {"branch": 3, "at": "q = (0, 1/7, 1/7)", "equivalent_wavevectors": 4, "frequency_cm-1": 72, "speed_km_per_s": 7.0, "lifetime_ps": 25, "percent_of_heat": 2.0}], "heat_capacity_weighted_anharmonic_linewidth_percent_of_frequency": 1.3, "cubic_forces_at_classical_thermal_displacements_percent_of_harmonic": 14, "four_phonon_percent_of_heat_carrying_phonons_scattering": 7, "tunnelling_percent_of_conductivity": 2}, "structure": {"cell": {"a": 5.901, "b": 6.562, "c": 6.548}, "sites": [["Ti", "2a", 0, 0, 0], ["Ru", "2b", 0, 0.5, 0.5], ["Ru", "4f", 0.2579, 0.5, 0], ["O", "4g", 0, 0.3082, 0], ["O", "4h", 0, 0.2101, 0.5], ["O", "8m", 0.2402, 0, 0.2002]], "relaxed_in": "r²SCAN", "starting_structure": "an ordered model of a disordered alloy, made by putting other elements into a structure from the Materials Project or the Crystallography Open Database and relaxing it with the learned potential PET-OMat"}, "ground_state": {"method": "r²SCAN", "program": "dft", "energy_above_hull_meV_per_atom": 43, "magnetic_order": "antiferromagnetic", "kind_of_order_is_decided_in_this_method": false}, "notes_on_the_results": {"notes": ["The conductivity would be 8% higher without four-phonon scattering, and unchanged in the relaxation-time approximation.", "Our own correction for the longest sound waves, which phono3py's mesh samples poorly, gives 14% of the conductivity.", "A separate calculation of its harmonic spectrum, by frozen waves, found no imaginary mode at its own wavevectors.", "The remaining notes are on the crystal's structure and ground state.", "The magnetic order is undecided, since the lowest states are too close to rank with confidence.", "The ground state leaves out spin–orbit coupling, which is strong on Ru, and can change or remove the moments, and with them the order and any gap."]}, "run_times": {"this_property": ["Drawing of randomly displaced supercells: 2 s on 4 vCPUs (Intel Xeon).", "r²SCAN single point, 60 runs (spin-polarised): from 75 s (72 atoms, 3×3×3 k-mesh) to 4.0 min (120 atoms, 18 k-points) on 16 vCPUs (AMD EPYC), summing to 2.5 h.", "r²SCAN single point, 2 runs (120 atoms, 48 k-points, spin-polarised): 4.5 to 5.0 min each on 32 vCPUs (AMD EPYC).", "phono3py and FourPhonon, phonon Boltzmann transport with three-phonon scattering and randomly sampled four-phonon processes, after a fit of force constants to given forces (12 atoms, 686 three-phonon q-points): 3.6 min on 16 vCPUs (AMD EPYC).", "Together these used 46 vCPU-hours."]}}